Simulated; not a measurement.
{"formula": "KCeVO5", "space_group": "C2/c", "property": "band gap", "method": {"name": "HSE06, without phonons or spin–orbit coupling, but for the values that name the coupling", "program": "dft", "known_error": "In our three tests on gaps that end in an empty f level, HSE06 without spin–orbit coupling lay 0 to 1.1 eV above the measured optical gap."}, "notes": ["The change that spin–orbit coupling makes to the gap is from HSE06 made self-consistent with it.", "Coordinates of k are in the reciprocal axes of the conventional cell."], "structure": {"cell": {"a": 7.44, "b": 9.875, "c": 7.909, "beta": 113.51}, "sites": [["K", "4e", 0, 0.335, 0.25], ["Ce", "4a", 0, 0, 0], ["V", "4e", 0, 0.6836, 0.25], ["O", "4e", 0, 0.0705, 0.25], ["O", "8f", 0.0931, 0.2157, 0.6261], ["O", "8f", 0.1776, 0.4203, 0.8967]], "relaxed_in": "r²SCAN", "starting_structure": "a calculated one from the Alexandria database"}, "values": {"band_gap_eV": 3.93, "gap_type": "direct", "valence_top_at": "zone-boundary point k = (0, 1, 0)", "conduction_bottom_at": "zone-boundary point k = (0, 1, 0)", "least_direct_gap_eV": 3.93, "band_gap_with_spin_orbit_eV": 3.85, "least_direct_gap_with_spin_orbit_eV": 3.85}, "ground_state": {"method": "r²SCAN", "program": "dft", "energy_above_hull_meV_per_atom": 42, "band_gap_eV": 2.31, "magnetic_order": "none"}, "run_times": {"this_property": ["HSE06 single point with band energies, 2 runs (16 atoms, bands at 7 k-points): 1.9 min (3×3×3 k-mesh) and 2.6 min (45 k-points) on 16 vCPUs.", "r²SCAN+SOC single point with band energies (16 atoms, 24 k-points, with a search for the band edges over many further k-points): 15 s on 16 vCPUs (Intel Xeon).", "HSE06+SOC single point with band energies (16 atoms, 3×3×3 k-mesh, bands at 1 k-point): 8.3 min on 16 vCPUs (AMD EPYC).", "Together these used 3.5 vCPU-hours."]}}